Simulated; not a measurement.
{"formula": "BaLa2Ta2N6", "space_group": "I4/mmm", "property": "Raman spectrum", "method": {"name": "harmonic modes at Γ, from force constants by perturbation theory in r²SCAN", "program": "The DFT code, with our own scripts for the modes and their symmetries", "known_error": "In our tests on 8 metals, half of 23 measured Raman lines were met within 2.1%, but three were 13 to 15% off."}, "notes": ["Only a few kinds of bond are examined in naming a mode's motion, so it may also stretch others.", "The lines' areas aren't calculated.", "The k-points can move a metal's low modes far: in our tests a denser mesh raised one by half in one metal, and made a large imaginary one real in another.", "The values leave out spin–orbit coupling."], "caution": "Some of these results are doubtful; see the notes after them.", "values": {"lines_allowed_by_symmetry": 10, "strongest_line_cm-1": null, "strongest_line_percent_of_area": null, "strongest_line_efficiency_1e-9_per_cm_per_sr": null, "total_efficiency_1e-9_per_cm_per_sr": null, "lines": [{"frequency_cm-1": 64, "symmetry": "Eg", "kinetic_energy_and_motion": "Ta 53%, La 43%"}, {"frequency_cm-1": 130, "symmetry": "A1g", "kinetic_energy_and_motion": "Ta 74%, La 15%"}, {"frequency_cm-1": 131, "symmetry": "Eg", "kinetic_energy_and_motion": "La 53%, Ta 37%"}, {"frequency_cm-1": 163, "symmetry": "A1g", "kinetic_energy_and_motion": "La 84%, Ta 15%"}, {"frequency_cm-1": 197, "symmetry": "Eg", "kinetic_energy_and_motion": "N 93%; stretches Ta–N"}, {"frequency_cm-1": 307, "symmetry": "Eg", "kinetic_energy_and_motion": "N 93%"}, {"frequency_cm-1": 320, "symmetry": "B1g", "kinetic_energy_and_motion": "N 100%"}, {"frequency_cm-1": 462, "symmetry": "A1g", "kinetic_energy_and_motion": "N 94%"}, {"frequency_cm-1": 583, "symmetry": "Eg", "kinetic_energy_and_motion": "N 100%; stretches Ta–N"}, {"frequency_cm-1": 796, "symmetry": "A1g", "kinetic_energy_and_motion": "N 95%; stretches Ta–N"}], "optical_modes_by_where_symmetry_allows_them": {"Raman": "4A1g + B1g + 5Eg", "infrared": "4A2u + 5Eu", "neither Raman nor infrared": "B2u"}}, "structure": {"cell": {"a": 4.103, "c": 21.107}, "sites": [["Ba", "2a", 0, 0, 0], ["La", "4e", 0, 0, 0.1812], ["Ta", "4e", 0, 0, 0.3895], ["N", "4e", 0, 0, 0.2997], ["N", "8g", 0, 0.5, 0.0963]], "relaxed_in": "r²SCAN", "starting_structure": "a calculated one, made by putting other elements into a structure from the Materials Project or the Crystallography Open Database and relaxing it with the learned potential PET-OMat"}, "ground_state": {"method": "r²SCAN", "program": "dft", "energy_above_hull_meV_per_atom": 25, "magnetic_order": "none"}, "notes_on_the_results": {"notes": ["In r²SCAN the crystal has no gap, so any laser would be in resonance.", "A separate calculation of its harmonic spectrum, by frozen waves, found no imaginary mode at its own wavevectors.", "The remaining notes are on the crystal's structure and ground state.", "The ground state's bands, in r²SCAN, touch or overlap only slightly, and that functional can close a real gap."]}, "run_times": {"this_property": ["r²SCAN DFPT Γ-point phonons with their ground state (11 atoms, 576 k-points): 24 min on 16 vCPUs (Intel Xeon)."]}}